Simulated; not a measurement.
{"formula": "Ca3Cr2Si3O12", "space_group": "Ia-3d", "property": "the elastic constants, and the bulk, shear and Young's moduli", "method": {"name": "small strains, starting from the crystal as relaxed in PBE", "program": "our DFT code", "run_in": "PBE", "as_run": ["Our DFT code strained the relaxed crystal, in PBE."], "in_general": "The cell is strained slightly along each independent direction, its atoms are relaxed, and the elastic constants are read from the stresses, in the ground state's own method and magnetic order. The moduli are Hill's means for a dense polycrystal at 0 K. They say how a perfect crystal gives at first, and nothing of when it yields or breaks. Our DFT code, VASP or ABINIT gives the forces and stresses, and our own scripts fit the constants to them. Outside our DFT code they also relax the atoms, and they correct VASP's stress for its cutoff."}, "notes": ["Our DFT code strained the relaxed crystal, in PBE."], "values": {"bulk_modulus_in_GPa": 143, "shear_modulus_in_GPa": 85, "Young's_modulus_in_GPa": 213}, "structure": {"cell": {"a": 12.112}, "sites": [["Ca", "24c", 0.125, 0, 0.25], ["Cr", "16a", 0, 0, 0], ["Si", "24d", 0.375, 0, 0.25], ["O", "96h", 0.0388, 0.0473, 0.6544]], "relaxed_in": "PBE", "starting_structure": "a measured one from the Crystallography Open Database"}, "notes_on_the_results": {"notes": ["Elastic constants in GPa (atoms relaxed under strains of about 1%): C₁₁ = 275, C₁₂ = 77.7, C₄₄ = 76.8.", "A polycrystal, by Hill's mean: bulk modulus 143 GPa, shear modulus 84.8 GPa, Young's modulus 213 GPa, Poisson's ratio 0.25."]}, "run_times": {"this_calculation": ["Our DFT code, PBE relaxation in a fixed cell for the elastic constants, 3 runs (80 atoms, 3×3×3 k-mesh, spin-polarised): from 26 s (3 steps) to 99 s (5 steps) on 16 vCPUs (AMD EPYC), summing to 3.5 min."]}}